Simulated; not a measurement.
{"formula": "Mg4ZnO5", "space_group": "C2/m", "property": "lattice thermal conductivity", "of": {"temperature_K": 300}, "method": {"name": "the phonons' Boltzmann equation with three-phonon, four-phonon and isotope scattering, and wave-like tunnelling between branches, on forces from r²SCAN", "program": "The DFT code, phono3py 4.13 and FourPhonon 1.3, with our own scripts for the force constants", "known_error": "In our test of r²SCAN near 300 K on 44 crystals that are bonded in three dimensions, it lay typically 13% above single crystals' measured values and 50% above polycrystals', and one in ten was off by a factor of 2."}, "notes": ["Mg and Zn are ordered here on sites with like surroundings, over which a real sample may mix them at random. The conductivity is the ordered model's. Scattering by disorder is left out, so the disordered alloy's may be several times lower, above all where it mixes unlike masses.", "The conductivity is a mean over directions, for the perfect lattice as it is at 0 K, whether or not that survives to this temperature.", "The force constants were fitted to the forces in 142 randomly displaced supercells, with Born charges found by perturbation theory with r²SCAN.", "The strongest bonds set the cubic forces' share, which says little of a loosely held atom.", "The carriers' medians are weighted by the heat that each mode carries, and that of the free path needn't be the product of the other two. These medians follow whichever modes still carry the heat, so more scattering can raise them.", "Branches are counted from the lowest at each wavevector.", "The phonons' mesh has 1,050 wavevectors, and a listed mode's share of the heat is that of all its equivalent wavevectors together. The modes nearest Γ also stand for the longer waves that the mesh misses, so their shares, and those of the lowest frequencies, depend on the mesh.", "Tunnelling between branches is in the conductivity, and is left out of the shares of the heat and of the medians.", "The grains' walls are taken to scatter every phonon. The values by axis within one grain have the bulk crystal's tunnelling.", "Wavevectors q are in the reciprocal axes of the conventional cell.", "The remaining notes are on the crystal's structure and ground state.", "The gap in r²SCAN is typically 20 to 30% too narrow, by our tests."], "structure": {"cell": {"a": 9.89, "b": 2.984, "c": 7.304, "beta": 119.53}, "sites": [["Mg", "4i", 0.2017, 0, 0.7996], ["Mg", "4i", 0.4016, 0, 0.602], ["Zn", "2a", 0, 0, 0], ["O", "2c", 0, 0, 0.5], ["O", "4i", 0.2013, 0, 0.303], ["O", "4i", 0.3974, 0, 0.1022]], "relaxed_in": "r²SCAN", "starting_structure": "a calculated one from the Alexandria database"}, "values": {"conductivity_W_per_m_K": 16, "conductivity_by_axis_W_per_m_K": {"a": 16, "b": 21, "c": 14}, "principal_conductivities_W_per_m_K": [11, 16, 21], "isotopically_pure_conductivity_W_per_m_K": 17, "conductivity_in_100_nm_grains_W_per_m_K": 9.4, "conductivity_by_axis_within_one_100_nm_grain_W_per_m_K": {"a": 8.7, "b": 12, "c": 7.6}, "frequency_below_which_heat_is_carried_in_100_nm_grains_cm-1": {"50%": 226, "90%": 437}, "percent_of_heat_by_the_lowest_three_branches_in_100_nm_grains": 44, "lattice_thermal_diffusivity_mm2_per_s": 4.8, "isochoric_heat_capacity_MJ_per_m3_K": 3.36, "heat_carriers": {"median_free_path_nm": 53, "median_speed_km_per_s": 5.0, "median_lifetime_ps": 11, "percent_of_heat_capacity_that_carries_half_the_heat": 0.42}, "frequency_below_which_heat_is_carried_cm-1": {"50%": 93, "90%": 381}, "percent_of_heat_by_frequency_cm-1": {"0 to 50": 18, "50 to 100": 36, "100 to 150": 13, "150 to 200": 3, "200 to 250": 5, "250 to 300": 8, "300 to 350": 6, "350 to 400": 3, "400 to 450": 4, "over 450": 5}, "percent_of_heat_by_branch": {"1": 12, "2": 39, "3": 16, "4": 3, "5": 3, "6": 3, "7 to 30": 24}, "modes_that_carry_the_most_heat": [{"branch": 2, "at": "q = (0, 1/15, 0)", "equivalent_wavevectors": 2, "frequency_cm-1": 43, "speed_km_per_s": 5.7, "lifetime_ps": 240, "percent_of_heat": 8.1}, {"branch": 2, "at": "q = (1/5, 0, −1/7)", "equivalent_wavevectors": 2, "frequency_cm-1": 44, "speed_km_per_s": 5.6, "lifetime_ps": 180, "percent_of_heat": 5.6}, {"branch": 2, "at": "q = (1/5, 1/15, −1/7)", "equivalent_wavevectors": 4, "frequency_cm-1": 60, "speed_km_per_s": 5.4, "lifetime_ps": 90, "percent_of_heat": 4.5}, {"branch": 1, "at": "q = (1/5, 1/15, −1/7)", "equivalent_wavevectors": 4, "frequency_cm-1": 60, "speed_km_per_s": 5.3, "lifetime_ps": 74, "percent_of_heat": 3.6}, {"branch": 3, "at": "q = (1/5, 0, 0)", "equivalent_wavevectors": 2, "frequency_cm-1": 69, "speed_km_per_s": 8.8, "lifetime_ps": 32, "percent_of_heat": 2.4}, {"branch": 3, "at": "q = (0, 1/15, 0)", "equivalent_wavevectors": 2, "frequency_cm-1": 65, "speed_km_per_s": 8.4, "lifetime_ps": 29, "percent_of_heat": 2.1}, {"branch": 3, "at": "q = (1/5, 0, −1/7)", "equivalent_wavevectors": 2, "frequency_cm-1": 68, "speed_km_per_s": 8.6, "lifetime_ps": 29, "percent_of_heat": 2.1}, {"branch": 2, "at": "q = (1/5, 1/15, 0)", "equivalent_wavevectors": 4, "frequency_cm-1": 59, "speed_km_per_s": 5.4, "lifetime_ps": 41, "percent_of_heat": 2.0}], "heat_capacity_weighted_anharmonic_linewidth_percent_of_frequency": 1.4, "cubic_forces_at_classical_thermal_displacements_percent_of_harmonic": 14, "four_phonon_percent_of_heat_carrying_phonons_scattering": 8, "tunnelling_percent_of_conductivity": 5}, "ground_state": {"method": "r²SCAN", "program": "dft", "energy_above_hull_meV_per_atom": 18, "magnetic_order": "none"}, "notes_on_the_results": {"notes": ["The direction of the lowest principal value lies 18° from the normal to a and b.", "The conductivity would be 9% higher without four-phonon scattering, and 1% lower in the relaxation-time approximation.", "Our own correction for the longest sound waves, which phono3py's mesh samples poorly, gives 16% of the conductivity.", "Tunnelling isn't calculated again for the mean values without four-phonon scattering, with one isotope of each element and in grains, but is held at 0.74 W/(m K).", "By the fitted force constants, the lowest optical mode at Γ is 150 cm⁻¹, moving the atoms mostly along b, with 72% of its kinetic energy on Zn, 17% on Mg and 11% on O; and the lowest mode of the waves that double the cell, at q = (0, 0, 1/2), is 110 cm⁻¹, moving the atoms mostly along b, with 84% of its kinetic energy on Zn.", "A separate calculation of its harmonic spectrum, by frozen waves, found no imaginary mode at its own wavevectors."]}, "run_times": {"this_property": ["Drawing of randomly displaced supercells: 2 s on 4 vCPUs (AMD EPYC).", "r²SCAN single point, 134 runs: from 7 s (30 atoms, 2×2×2 k-mesh) to 24 s (50 atoms, 8 k-points) on 4 vCPUs (AMD EPYC), summing to 31 min.", "r²SCAN single point, 12 runs (50 atoms): from 7 s (12 k-points) to 20 s (18 k-points) on 16 vCPUs (AMD EPYC), summing to 2.2 min.", "r²SCAN DFPT permittivity and Born charges with their ground state (10 atoms, 108 k-points, further k-points of its own for the field's response): 9 s on 16 vCPUs (AMD EPYC).", "phono3py and FourPhonon, phonon Boltzmann transport with three-phonon scattering and randomly sampled four-phonon processes, after a fit of force constants to given forces (10 atoms, 1,050 three-phonon q-points): 7.7 min on 16 vCPUs (AMD EPYC).", "Together these used 4.8 vCPU-hours."]}}